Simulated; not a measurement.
{"formula": "CaMgRhGe2", "space_group": "I-4m2", "property": "optical response and colour of a metal", "method": {"name": "r²SCAN", "program": "dft", "known_error": "In our tests on 21 metals, its reflectance near 633 nm missed the measured one by 4 percentage points in the median, but by 19 to 28 in copper, TiN and AuAl₂, and in an earlier test by 38 in VN."}, "notes": ["The spectrum is that of independent particles, without local fields or spin–orbit coupling. The free electrons' damping isn't calculated, but taken as 0.1 eV. The transitions between bands are smeared by 0.1 eV, and their lifetimes, which would smooth peaks and dips, are left out.", "A reflectance is a flat surface's at normal incidence, and the colour is that of its mirror reflection in daylight. They and ε are means over polarisations. The film is free-standing and has that mean ε, and the sunlight is AM1.5G. The sphere is far smaller than the wavelength, and a value for a range is a mean over photon energy. The dip is the lowest clear local minimum from 390 to 750 nm, and its place is only rough.", "The lowest plasmon is taken as the first energy at which ε₁ rises through zero with an ε₂ under 2, or under 5 if that zero is sharp. The strongest peak of energy loss can lie far higher. Over 8 eV ε₁ often grazes zero, so the plasmon can be many eV wide, and another zero could have counted. Its energy hasn't been tested against measurement."], "values": {"unscreened_plasma_energy_of_free_electrons_eV": 3.93, "least_unscreened_plasma_energy_over_polarisations_eV": 3.59, "polarisation_of_plasmon_and_onset": "across c", "lowest_plasmon_eV": 14.79, "interband_onset_eV": null, "reflectance_percent": {"450 nm": 45, "550 nm": 39, "633 nm": 40, "650 nm": 41}, "permittivity_at_633_nm": {"ε1": 1.1, "ε2": 10}, "dip_in_reflectance": {"wavelength_nm": 570, "reflectance_percent": 38}, "interband_ε2": {"0.5 eV": 54, "0.75 eV": 42, "1 eV": 23, "1.25 eV": 15, "1.5 eV": 14, "2 eV": 10, "3 eV": 11, "5 eV": 8.0}, "colour_CIELAB": {"L*": 70, "a*": 1, "b*": -6, "C*": 6}, "sunlight_absorbed_by_an_opaque_piece_percent": 46, "daylight_through_a_10_nm_film_percent": 37, "width_of_hyperbolic_range_eV": 0.0, "absorption_of_a_small_sphere_in_water_um2_per_um3": {"400 to 700 nm": 19, "700 to 1350 nm": 9.7}, "mean_interband_ε2_from_800_to_2500_nm": 28}, "structure": {"cell": {"a": 4.12, "c": 11.194}, "sites": [["Ca", "2a", 0, 0, 0], ["Mg", "2c", 0, 0.5, 0.25], ["Rh", "2d", 0, 0.5, 0.75], ["Ge", "4e", 0, 0, 0.3883]], "relaxed_in": "r²SCAN", "starting_structure": "a calculated one from the Alexandria database"}, "ground_state": {"method": "r²SCAN", "program": "dft", "energy_above_hull_meV_per_atom": 100, "magnetic_order": "none"}, "notes_on_the_results": {"notes": ["The free electrons' plasma energy is 3.93 eV (4.1 across c and 3.6 along c). The plasmon is given for light polarised across c, where the crystal conducts best. That polarisation's ε₁ first rises through zero at 1.77 eV, but with an ε₂ of 8.2 that is too damped to count as a plasmon. The lowest zero that is sharp, or has little loss, is the plasmon at 14.79 eV.", "Up to 8 eV, the mean ε₂ of the transitions between bands has local peaks of 13 at 2.6 eV and 9.3 at 4.4 eV. For light polarised across c, the ε₂ of the transitions between bands is already over 1 at 0.3 eV, the lowest energy that is looked at, so no onset is given. A clear window, in which it stays under 1 just above the plasmon, is looked for only where the plasmon lies under 5 eV.", "At 633 nm, depending on the polarisation, it reflects 37% across c and 46% along c, a contrast of 9 points.", "Between 0.5 and 5 eV, a small sphere of it in water absorbs with its most prominent peak at 3.71 eV, where its cross-section for each volume is 45 μm² per μm³ and ε is −0.87 + 6.2i for the polarisation that absorbs most. By 5 eV that cross-section has risen further, to 55. The sphere's plasmon needs ε₁ near −3.5 and a small ε₂.", "From 5.59 eV to 6.16 eV, ε₁ is negative for one polarisation and positive for another, and that is the widest of several such stretches. But to count as hyperbolic it has to be larger in size than ε₂ in both, and no such range is 0.05 eV wide. Within that stretch it comes nearest at 5.80 eV, where ε is 0.61 + 6.1i across c and −3.0 + 7.3i along c."]}, "run_times": {"this_property": ["r²SCAN single point with independent-particle optics (5 atoms, 800 k-points, 400-point k-mesh for the optics, 73 bands, k·p interpolation between the k-points): 35 s on 4 vCPUs (AMD EPYC)."]}}